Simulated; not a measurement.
{"formula": "Ag3BiF8", "space_group": "P2", "property": "electric field gradients and quadrupole couplings", "method": {"name": "r²SCAN", "program": "dft", "known_error": "In our tests on 74 crystals, none a known magnet or with a U, 83 quadrupole couplings lay typically 10% from the measured ones, but small ones can be far off, and in four salts with nearly degenerate d orbitals Fe's Mössbauer splittings were mostly 1.6 to 3 times too large."}, "notes": ["The gradients are for atoms at rest. Vzz is the tensor's principal value of largest size. A coupling is the size of eQVzz/h, for the isotope's tabulated quadrupole moment Q (Stone, IAEA, INDC(NDS)-0833, 2021, and for Bi arXiv:2503.19488). A site's number counts its element's sites in the structure's order. The gradients are calculated with harder PAW data than usual, which can change the gradients at elements other than Bi by about a tenth.", "Spin–orbit coupling is left out, which can move the gradients at and beside Bi. In our tests it moved some heavy elements' by next to nothing, and Bi's in Bi₂Se₃ by over half.", "The gradients are those of the magnetic state, whose order, uneven filling of the orbitals or slight distortion can give a site a gradient or an asymmetry that the structure's symmetry forbids. Where it makes a site's atoms differ, the largest is given. An NQR line leaves out the hyperfine field of that order, which would split it.", "The remaining notes are on the crystal's structure and ground state.", "Without a U, r²SCAN can turn an insulating oxide or halide with moments into a metal.", "r²SCAN can give a metal moments that are too large, or that the real one lacks, and can choose the wrong order."], "caution": "Some of these results are doubtful; see the notes after them.", "values": {"sites": {"Ag1": {"Vzz_1e21_V_per_m2": -4.72, "asymmetry": 0.64}, "Ag2": {"Vzz_1e21_V_per_m2": 15.3, "asymmetry": 0.08}, "Ag3": {"Vzz_1e21_V_per_m2": -8.62, "asymmetry": 0.4}, "Bi": {"Vzz_1e21_V_per_m2": -22.0, "asymmetry": 0.14, "Vzz_axis": "along b", "isotope": "209Bi", "quadrupole_coupling_size_MHz": 225, "highest_NQR_line_MHz": 37.4}, "F1": {"Vzz_1e21_V_per_m2": 5.58, "asymmetry": 0.98}, "F2": {"Vzz_1e21_V_per_m2": -11.7, "asymmetry": 0.43}, "F3": {"Vzz_1e21_V_per_m2": 8.18, "asymmetry": 0.93}, "F4": {"Vzz_1e21_V_per_m2": 6.18, "asymmetry": 0.59}}}, "structure": {"cell": {"a": 5.564, "b": 7.062, "c": 6.303, "beta": 116}, "sites": [["Ag", "1a", 0, 0, 0], ["Ag", "1b", 0, 0.2503, 0.5], ["Ag", "1c", 0.5, 0.4784, 0], ["Bi", "1b", 0, 0.7447, 0.5], ["F", "2e", 0.1918, 0.9987, 0.3849], ["F", "2e", 0.2078, 0.2547, 0.8721], ["F", "2e", 0.2092, 0.7069, 0.9006], ["F", "2e", 0.2695, 0.5131, 0.5404]], "relaxed_in": "r²SCAN", "starting_structure": "a calculated one from the Alexandria database"}, "ground_state": {"method": "r²SCAN", "program": "dft", "energy_above_hull_meV_per_atom": 123, "magnetic_order": "ferromagnetic"}, "notes_on_the_results": {"notes": ["By Löwdin's projections, Bi's p orbital along the axis of Vzz holds 0.46 electrons, and the two across it 0.41 each on average. These counts move charge from anions to cations, so they compare only between sites with like neighbours, and to about 0.03 electron. In our tests an imbalance of under 0.2 electron followed the gradient poorly.", "At Ag1, Ag2, Ag3, F1, F2, F3 and F4, a coarser mesh of k-points may change the gradient by up to a quarter, or by 0.04 × 10²¹ V/m² where it is small.", "Where the asymmetry is near 1, Vzz's sign and axis say little.", "The remaining notes are on the crystal's structure and ground state.", "The crystal's relaxation began in space group C222 with 12 atoms in the primitive cell, and didn't keep that symmetry."]}, "run_times": {"this_property": ["r²SCAN single point with electric field gradients, 2 runs (24 atoms, spin-polarised, 800 eV cutoff): 6.1 min (245 k-points) and 31 min (490 k-points) on 16 vCPUs (AMD EPYC).", "r²SCAN single point (24 atoms, 270 k-points, spin-polarised): 3.3 min on 16 vCPUs (AMD EPYC).", "Together these used 11 vCPU-hours."]}}